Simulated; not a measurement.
{"formula": "BaBiO2I", "space_group": "Cmcm", "property": "infrared spectrum", "method": {"name": "r²SCAN, from the harmonic vibrations at Γ and the Born charges", "program": "dft", "known_error": "In our tests of r²SCAN on 200 measured infrared and Raman lines of 41 crystals, half of the frequencies were within 1.6% and nine in ten within 7%, soft ones worst, but no intensity was compared with a measurement."}, "notes": ["By symmetry, the optical modes are 4Ag + 5B1g + 2B2g + 4B3g, seen in Raman spectra alone; 4B1u + 4B2u + 3B3u, seen in infrared spectra alone; and Au, seen in neither.", "Only a few kinds of bond are examined in naming a mode's motion, so it may also stretch others.", "The lines are at their harmonic, transverse frequencies. Stability away from Γ wasn't calculated. Intensities are areas, averaged over directions and for a mole of the formula as it's written. A relative one has the largest as 100, and is null where symmetry forbids the line. Brackets give the direction of the field that is absorbed. Only the main shares of the kinetic energy are given.", "The values leave out spin–orbit coupling.", "The remaining notes are on the crystal's structure and ground state.", "With spin–orbit coupling a gap in r²SCAN is usually too narrow, so it needn't be nearer the real one than the gap without."], "values": {"infrared_active_lines": 11, "strongest_line_cm-1": 267, "its_intensity_km_per_mol": 1466, "total_intensity_km_per_mol": 2952, "highest_polar_longitudinal_frequency_cm-1": 551, "lines": [{"frequency_cm-1": 54, "symmetry": "B3u (∥ a)", "relative_intensity": 1, "raman_active": false, "kinetic_energy": "I 75%, Bi 16%"}, {"frequency_cm-1": 58, "symmetry": "Ag", "relative_intensity": null, "raman_active": true, "kinetic_energy": "I 98%"}, {"frequency_cm-1": 62, "symmetry": "B1u (∥ c)", "relative_intensity": 1, "raman_active": false, "kinetic_energy": "I 55%, Bi 41%"}, {"frequency_cm-1": 69, "symmetry": "B2u (∥ b)", "relative_intensity": 2, "raman_active": false, "kinetic_energy": "I 73%, Bi 22%"}, {"frequency_cm-1": 72, "symmetry": "B1g", "relative_intensity": null, "raman_active": true, "kinetic_energy": "I 86%"}, {"frequency_cm-1": 76, "symmetry": "B3g", "relative_intensity": null, "raman_active": true, "kinetic_energy": "I 79%, Ba 19%"}, {"frequency_cm-1": 80, "symmetry": "B1g", "relative_intensity": null, "raman_active": true, "kinetic_energy": "Bi 82%"}, {"frequency_cm-1": 93, "symmetry": "B1u (∥ c)", "relative_intensity": 0, "raman_active": false, "kinetic_energy": "Ba 67%, I 19%"}, {"frequency_cm-1": 96, "symmetry": "B1g", "relative_intensity": null, "raman_active": true, "kinetic_energy": "Ba 79%"}, {"frequency_cm-1": 100, "symmetry": "B2u (∥ b)", "relative_intensity": 2, "raman_active": false, "kinetic_energy": "Ba 67%, Bi 30%"}, {"frequency_cm-1": 106, "symmetry": "B3g", "relative_intensity": null, "raman_active": true, "kinetic_energy": "Ba 66%, I 20%"}, {"frequency_cm-1": 108, "symmetry": "Ag", "relative_intensity": null, "raman_active": true, "kinetic_energy": "Ba 78%, Bi 19%"}, {"frequency_cm-1": 134, "symmetry": "B3u (∥ a)", "relative_intensity": 6, "raman_active": false, "kinetic_energy": "Ba 65%, Bi 30%"}, {"frequency_cm-1": 151, "symmetry": "Ag", "relative_intensity": null, "raman_active": true, "kinetic_energy": "Bi 79%, Ba 20%"}, {"frequency_cm-1": 169, "symmetry": "B3g", "relative_intensity": null, "raman_active": true, "kinetic_energy": "Bi 84%"}, {"frequency_cm-1": 176, "symmetry": "B2g", "relative_intensity": null, "raman_active": true, "kinetic_energy": "O 100%"}, {"frequency_cm-1": 219, "symmetry": "B1u (∥ c)", "relative_intensity": 1, "raman_active": false, "kinetic_energy": "O 97%"}, {"frequency_cm-1": 235, "symmetry": "B1g", "relative_intensity": null, "raman_active": true, "kinetic_energy": "O 96%"}, {"frequency_cm-1": 267, "symmetry": "B1u (∥ c)", "relative_intensity": 100, "raman_active": false, "kinetic_energy": "O 93%", "motion": "stretches Bi–O"}, {"frequency_cm-1": 313, "symmetry": "Au", "relative_intensity": null, "raman_active": false, "kinetic_energy": "O 100%", "motion": "stretches Bi–O"}, {"frequency_cm-1": 349, "symmetry": "B3u (∥ a)", "relative_intensity": 52, "raman_active": false, "kinetic_energy": "O 87%", "motion": "stretches Bi–O"}, {"frequency_cm-1": 368, "symmetry": "B2u (∥ b)", "relative_intensity": 20, "raman_active": false, "kinetic_energy": "O 95%"}, {"frequency_cm-1": 386, "symmetry": "B2g", "relative_intensity": null, "raman_active": true, "kinetic_energy": "O 100%", "motion": "stretches Bi–O"}, {"frequency_cm-1": 394, "symmetry": "B1g", "relative_intensity": null, "raman_active": true, "kinetic_energy": "O 99%", "motion": "stretches Bi–O"}, {"frequency_cm-1": 446, "symmetry": "B3g", "relative_intensity": null, "raman_active": true, "kinetic_energy": "O 99%", "motion": "stretches Bi–O"}, {"frequency_cm-1": 511, "symmetry": "Ag", "relative_intensity": null, "raman_active": true, "kinetic_energy": "O 99%", "motion": "stretches Bi–O"}, {"frequency_cm-1": 528, "symmetry": "B2u (∥ b)", "relative_intensity": 14, "raman_active": false, "kinetic_energy": "O 97%", "motion": "stretches Bi–O"}]}, "structure": {"cell": {"a": 6.11, "b": 14.274, "c": 5.864}, "sites": [["Ba", "4c", 0, 0.1009, 0.25], ["Bi", "4c", 0, 0.432, 0.25], ["O", "8e", 0.2785, 0, 0], ["I", "4c", 0, 0.7527, 0.25]], "relaxed_in": "r²SCAN", "starting_structure": "a measured one from the Crystallography Open Database"}, "ground_state": {"method": "r²SCAN", "program": "dft", "energy_above_hull_meV_per_atom": 0, "magnetic_order": "none"}, "notes_on_the_results": {"notes": ["The Born charges, as means over directions and each element's atoms, are 2.82 for Ba, 3.62 for Bi, −2.51 for O and −1.42 for I. A line's dipole needn't follow from the mean Born charges, since their principal values run from 2.67 to 5.17 for Bi and from −3.44 to −1.63 for O.", "The remaining notes are on the crystal's structure and ground state.", "Without spin–orbit coupling, a wide gap in r²SCAN of an oxide of Bi is typically within about 10% of the measured edge of absorption."]}, "run_times": {"this_property": ["r²SCAN DFPT Γ-point phonons, permittivity and Born charges with their ground state (10 atoms, 36 k-points, further k-points of its own for the field's response): 23 s on 16 vCPUs (AMD EPYC)."]}}